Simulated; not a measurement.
{"formula": "CaPdBN", "space_group": "P4/nmm", "property": "pair of antisites", "of": {"defect": "B and Pd on each other's sites", "ends_as": "another defect, in which an exchanged atom lies far from the site that it was given", "charge": 0}, "method": {"name": "r²SCAN supercell, relaxed in a fixed cell", "program": "dft", "known_error": "It wasn't checked against measurement; in our tests larger cells changed it by up to 0.52 eV, and may change it by more where the two atoms aren't neighbours or leave their sites."}, "notes": ["Two nearby atoms of unlike elements, from among B, Ca and Pd, were exchanged in a supercell of 64 atoms that repeats every 10.6 Å, and all atoms were relaxed in the fixed cell."], "caution": "The crystal's structure or ground state is in some doubt; see the notes after the results.", "structure": {"origin_choice": 2, "cell": {"a": 3.76, "c": 7.617}, "sites": [["Ca", "2c", 0.25, 0.25, 0.3414], ["Pd", "2a", 0.75, 0.25, 0], ["B", "2c", 0.25, 0.25, 0.8323], ["N", "2c", 0.25, 0.25, 0.6538]], "relaxed_in": "r²SCAN", "starting_structure": "a calculated one from the Materials Cloud three-dimensional crystals database, as copied in the data set Massive Atomic Diversity"}, "values": {"energy_to_exchange_two_nearby_atoms_eV": 5.0}, "ground_state": {"method": "r²SCAN", "program": "dft", "energy_above_hull_meV_per_atom": 11, "magnetic_order": "none"}, "notes_on_the_results": {"notes": ["The cheapest pair that stays exchanged is B–Pd (2.27 Å), whose exchange takes 5.00 eV.", "The exchanged Pd ends 0.7 Å from the site that it was given, so the energy is that of what the swap turns into, and not of a plain pair of antisites. The distances that shorten by 0.4 Å or more, to under 3.6 Å, are 1 B–Pd from 2.66 to 2.10 Å, 1 B–Pd from 2.66 to 2.23 Å, 2 B–B from 2.27 to 1.76 Å, 1 Pd–Pd from 4.39 to 3.39 Å, 2 B–Pd from 3.72 to 2.91 Å, 1 B–Pd from 3.76 to 3.22 Å and 1 more, which may include new bonds. In all, 1 B and 1 Pd move by 0.7 Å.", "A learned potential (PET-OMat) gave DFT its first guesses. It also pushed the atoms around this pair to look for other minima, and the lowest that it reached in that way led DFT to the form that counts. Also relaxed: B–Pd (2.27 Å) from its first guess, at the same energy; Ca–Pd (4.94 Å), 0.24 eV higher; Ca–Pd (5.36 Å), 1.26 eV higher. Part of that comparison is only on the relaxation's coarser k-points. Ca–Pd (3.21 Å) and B–Ca (2.97 Å) don't count, since on relaxing one of the two atoms goes back to its own site. But the exchange of Ca–Pd (3.21 Å) then leaves another defect, with an atom of Pd 2.9 Å from the nearest Pd site. That takes only about 4.3 eV, on the relaxation's k-points and with no further check, so the crystal may disorder more easily than its swap suggests. Further pairs were relaxed only with that potential, which puts B–Ca (3.74 Å) and B–Ca (3.88 Å) higher, though it can misrank them.", "The remaining notes are on the crystal's structure and ground state.", "The ground state's bands, in r²SCAN, touch or overlap only slightly, and that functional can close a real gap."]}, "run_times": {"this_property": ["The learned potential PET-OMat, relaxations of a supercell with an antisite pair, 2 runs (64 atoms): 84 s (3 defect positions) and 86 s (4 defect positions) on 16 vCPUs.", "r²SCAN relaxation in a fixed cell, 8 runs (64 atoms, 16 k-points): from 37 s (5 steps) to 85 s (16 steps) on 16 vCPUs (AMD EPYC), summing to 7.8 min.", "r²SCAN single point, 15 runs (64 atoms): from 35 s (16 k-points, spin-polarised) to 4.2 min (200 k-points) on 16 vCPUs (AMD EPYC), summing to 21 min.", "r²SCAN single point, 2 runs (8 atoms): 6 s (128 k-points) and 15 s (1,600 k-points) on 4 vCPUs (AMD EPYC).", "Together these used 8.5 vCPU-hours.", "Its runs, timed or not, include those on the perfect crystal."]}}